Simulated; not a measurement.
{"formula": "BaNiCuZn", "space_group": "R3m", "property": "optical response and colour of a metal", "method": {"name": "r²SCAN", "program": "dft", "known_error": "In our tests on 21 metals, its reflectance near 633 nm missed the measured one by 4 percentage points in the median, but by 19 to 28 in copper, TiN and AuAl₂, and in an earlier test by 38 in VN."}, "notes": ["The spectrum is that of independent particles, without local fields or spin–orbit coupling. The free electrons' damping isn't calculated, but taken as 0.1 eV. The transitions between bands are smeared by 0.1 eV, and their lifetimes, which would smooth peaks and dips, are left out.", "A reflectance is a flat surface's at normal incidence, and the colour is that of its mirror reflection in daylight. They and ε are means over polarisations. The film is free-standing and has that mean ε, and the sunlight is AM1.5G. The sphere is far smaller than the wavelength, and a value for a range is a mean over photon energy.", "r²SCAN puts the filled d bands of Cu too high, so any transitions from them begin too low, in a true metal by some tenths of an eV.", "The lowest plasmon is taken as the first energy at which ε₁ rises through zero with an ε₂ under 2, or under 5 if that zero is sharp. The strongest peak of energy loss can lie far higher."], "values": {"unscreened_plasma_energy_of_free_electrons_eV": 3.91, "least_unscreened_plasma_energy_over_polarisations_eV": 2.24, "polarisation_of_plasmon_and_onset": "across c", "lowest_plasmon_eV": 7.65, "interband_onset_eV": null, "reflectance_percent": {"450 nm": 55, "550 nm": 56, "633 nm": 59, "650 nm": 59}, "permittivity_at_633_nm": {"ε1": -6.2, "ε2": 13}, "interband_ε2": {"0.5 eV": 86, "0.75 eV": 33, "1 eV": 20, "1.25 eV": 14, "1.5 eV": 17, "2 eV": 13, "3 eV": 6.4, "5 eV": 3.6}, "plasmonic_quality_−ε1/ε2_at_633_nm": 0.46, "colour_CIELAB": {"L*": 80, "a*": 2, "b*": 2, "C*": 2}, "sunlight_absorbed_by_an_opaque_piece_percent": 40, "daylight_through_a_10_nm_film_percent": 37, "width_of_hyperbolic_range_eV": 0.0, "absorption_of_a_small_sphere_in_water_um2_per_um3": {"400 to 700 nm": 24, "700 to 1350 nm": 6.4}, "mean_interband_ε2_from_800_to_2500_nm": 28}, "structure": {"cell": {"a": 4.245, "c": 16.437}, "sites": [["Ba", "3a", 0, 0, 0], ["Ni", "3a", 0, 0, 0.1835], ["Cu", "3a", 0, 0, 0.8153], ["Zn", "3a", 0, 0, 0.5044]], "relaxed_in": "r²SCAN", "starting_structure": "a calculated one from the Alexandria database"}, "ground_state": {"method": "r²SCAN", "program": "dft", "energy_above_hull_meV_per_atom": 10, "magnetic_order": "none"}, "notes_on_the_results": {"notes": ["The free electrons' plasma energy is 3.91 eV (4.5 across c and 2.2 along c). The plasmon is given for light polarised across c, where the crystal conducts best. With the transitions between bands, the lowest plasmon lies at 7.65 eV, where that polarisation's ε₁ rises through zero and ε₂, with the free electrons' part, is 1.9. By axis, the lowest plasmons are: 7.65 eV across c and none under 8 eV (a zero at 1.08 eV is too damped) along c.", "Up to 8 eV, the mean ε₂ of the transitions between bands has a local peak of 4.1 at 6.3 eV. For light polarised across c, the ε₂ of the transitions between bands is already over 1 at 0.3 eV, the lowest energy that is looked at, so no onset is given. A clear window, in which it stays under 1 just above the plasmon, is looked for only where the plasmon lies under 5 eV.", "At 633 nm, by axis, ε is −11 + 14i across c and 3.0 + 12i along c. Depending on the polarisation, it reflects 67% across c and 42% along c, a contrast of 25 points.", "Between 0.5 and 5 eV, a small sphere of it in water absorbs with its most prominent peak at 4.68 eV, where its cross-section for each volume is 100 μm² per μm³ and ε is −1.7 + 3.1i for the polarisation that absorbs most. The sphere's plasmon needs ε₁ near −3.5 and a small ε₂.", "From 1.09 eV to 3.81 eV, ε₁ is negative for one polarisation and positive for another, and that is the widest of several such stretches. But to count as hyperbolic it has to be larger in size than ε₂ in both, and no such range is 0.05 eV wide. Within that stretch it comes nearest at 1.32 eV, where ε is −13 + 18i across c and 6.2 + 9.4i along c."]}, "run_times": {"this_property": ["r²SCAN single point with independent-particle optics (4 atoms, 700 k-points, 175-point k-mesh for the optics, 65 bands, k·p interpolation between the k-points): 39 s on 4 vCPUs (AMD EPYC)."]}}